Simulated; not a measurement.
{"material": "amorphous SiO₂/largely crystalline HfO₂ with an oxide layer of 75% Nb and 25% Te", "family": "dipole layers between amorphous silica and largely crystalline hafnia", "design": {"dopant": "Te", "codopant": "Nb", "share": 75}, "added_cations_1e14_per_cm2": {"Nb": 5.44, "Te": 1.81}, "method": "Learned potentials made this structure. NEP89 quenched the two films, and PET-MAD relaxed them, and then, with every mass set to 25 u, melted the middle of the stack at 5000 K, held it at 3200 K for 4.5 ps, cooled it to 1400 K in 9 ps and then to 100 K, and relaxed it. r²SCAN at 500 eV (PAW, Γ point, dipole correction) then relaxed it for up to 12 steps, towards 0.12 eV/Å. Atoms tagged 0 stayed where the potentials put them, and those tagged 2 moved as one body. The undoped stacks' and crystalline oxides' values were calculated beforehand in the DFT code, with the same PAW files. A threshold shift is the vacuum step of a blank, which is the same stack with a layer of HfO₂, less this stack's.", "check_against_measurements": "This method missed its check: for six elements, differences between mean shifts were 0.32 V off, where 0.25 was allowed and predicting no change gives 0.44. That supports a large change's direction, and not its size. The other quantities are unchecked. No measured shift was compared for Nb. No measured shift was compared for Te.", "limits": "There is no silicon channel, gate metal or fixed charge, and the layer was put at the interface by hand. The potentials have no explicit long-range electrostatics. PET-MAD's energies favour large dipoles more than r²SCAN's do, so it probably exaggerates differences between layers. The slab's free faces can set its gap. The melt's height is fixed by an assumed volume for each oxide, which the added thickness mostly repeats.", "note": "This is one small glass. Its step scatters from glass to glass by 0.6 to 1.2 V, depending on the layer, so only the mean of many is a prediction. A state's shares are as the DFT code divides it among the atoms, and another division would give other shares.", "zero_of_the_shifts": "The blank only adds HfO₂ to HfO₂, which should shift nothing, yet its vacuum step lies 0.26 ± 0.05 V from that of the stack with no layer, for an unknown cause. So the zero of these shifts is unsure by about that much, and those from the blank were mostly more negative than the measured ones.", "threshold_shift_of_all_cells_V": {"mean": -0.487, "standard_error": 0.064, "cells": 126, "mean_from_the_stack_with_no_layer": -0.21}, "r2SCAN": {"vacuum_step_hafnia_less_silica_eV": -0.802, "slab_gap_eV": 3.215, "highest_filled_state_shares": {"Si": 0.0, "O": 0.95, "Hf": 0.05, "Nb": 0.0, "Te": 0.0}, "lowest_empty_state_shares": {"Si": 0.0, "O": 0.31, "Hf": 0.01, "Nb": 0.67, "Te": 0.01}, "threshold_shift_V": -0.671, "largest_force_left_eV_per_angstrom": 0.106, "dopants": {"Nb": {"effective_coordination_number": 4.58, "oxygen_bond_angstrom": 1.91, "share_of_its_oxygens_on_Si": 0.13, "share_of_its_oxygens_on_Hf": 0.43}, "Te": {"effective_coordination_number": 3.31, "oxygen_bond_angstrom": 1.915, "share_of_its_oxygens_on_Si": 0.17, "share_of_its_oxygens_on_Hf": 0.17}}, "Si_O_Si_bridges": 46, "oxygens_on_one_Si": 4, "O_O_bonds": 0}, "structure_from_the_learned_potentials": {"cell_angstrom": [10.5, 10.5, 30.0], "elements": "Si Si O O O O O Si O O Si O O O Si O O O Si O O Si Si O O O O Si O O O O Si O Si O Si O Si O O O O O Si O Si Si Si O O Si Si O O O O O O Si O O O O O Si O Si Si O Si O O O O Hf O Hf Hf Hf O O O O O O Hf Hf Hf O O O Hf Hf Hf O O O O O Hf O O O O Hf Hf O O Hf O Hf O O O Hf Hf O O O Hf Hf O O Hf O Hf Hf O Hf O Hf O O O O O O O O O O O O O Nb O O O O O O O O Nb O O Nb O O O O Te O Nb O Nb O Nb Te O", "tags": "000111010100000011001001000110110001111011011111100000000101101100010110222122122112112112122112112122221111222212121212121111222122111111112222111111111111111111111111111", "positions_angstrom": [[7.484, 8.54, 6.256], [7.099, 0.85, 6.244], [1.597, 6.34, 5.913], [5.599, 0.676, 12.028], [8.624, 5.979, 17.12], [8.797, 6.746, 14.243], [4.735, 9.194, 8.922], [1.275, 8.134, 11.137], [6.748, 2.186, 5.378], [4.073, 0.307, 15.064], [2.865, 2.581, 6.381], [6.34, 3.605, 7.488], [8.898, 7.745, 6.302], [1.711, 3.65, 5.944], [1.023, 4.974, 6.555], [5.766, 0.5, 7.144], [5.511, 4.582, 12.137], [8.081, 4.912, 12.24], [5.43, 6.338, 6.019], [4.28, 2.982, 5.741], [7.156, 2.593, 11.165], [6.027, 9.98, 8.394], [9.657, 0.68, 8.074], [8.204, 0.112, 11.618], [5.428, 6.012, 7.634], [2.886, 7.628, 7.87], [1.308, 4.886, 8.157], [4.003, 4.122, 11.775], [2.813, 5.122, 12.224], [9.919, 5.189, 6.363], [6.619, 0.389, 9.606], [0.104, 5.402, 12.789], [6.574, 5.019, 8.271], [10.076, 2.051, 8.869], [5.82, 3.424, 5.947], [1.711, 2.843, 10.244], [6.905, 0.965, 11.098], [3.791, 2.66, 12.462], [1.621, 5.94, 12.971], [6.456, 7.503, 5.59], [3.799, 1.307, 10.219], [10.177, 4.397, 10.047], [7.07, 8.876, 7.804], [1.767, 7.545, 12.595], [6.906, 4.214, 11.361], [6.717, 4.826, 9.863], [9.099, 5.339, 13.461], [4.053, 1.179, 11.833], [9.69, 0.05, 10.937], [3.097, 2.569, 7.98], [2.08, 8.963, 5.784], [1.762, 10.338, 6.615], [2.645, 7.499, 6.266], [8.332, 1.097, 7.264], [2.472, 10.2, 8.058], [7.482, 9.965, 5.444], [10.321, 6.966, 8.314], [2.492, 8.739, 10.258], [4.007, 6.961, 5.576], [0.418, 5.702, 9.284], [3.052, 0.131, 12.522], [2.395, 1.121, 5.86], [9.512, 10.185, 9.341], [3.981, 3.928, 10.144], [0.201, 0.15, 6.944], [9.241, 6.435, 7.193], [7.943, 5.784, 7.884], [0.123, 2.787, 10.159], [3.154, 8.936, 8.792], [10.242, 1.589, 11.254], [3.148, 2.653, 9.566], [5.884, 4.93, 5.292], [5.623, 4.115, 22.692], [5.625, 7.616, 22.685], [8.15, 0.622, 22.886], [0.092, 7.616, 20.625], [8.147, 7.62, 22.883], [4.366, 0.616, 24.269], [5.42, 0.602, 20.57], [9.616, 4.118, 24.281], [2.896, 7.612, 22.876], [1.51, 5.838, 21.035], [4.268, 5.879, 20.677], [0.376, 0.628, 22.688], [1.552, 4.117, 19.13], [2.358, 5.973, 17.299], [4.368, 4.114, 24.275], [8.085, 2.254, 19.222], [2.692, 9.362, 19.398], [5.656, 2.368, 24.649], [0.933, 6.671, 10.468], [0.372, 4.116, 22.698], [9.616, 7.619, 24.27], [8.094, 5.911, 19.324], [0.124, 4.104, 20.563], [3.217, 2.362, 24.704], [1.487, 9.361, 21.071], [9.472, 9.375, 20.804], [0.408, 9.37, 24.632], [6.795, 0.612, 19.118], [1.784, 9.366, 23.165], [0.374, 7.614, 22.688], [2.9, 0.619, 22.879], [3.217, 9.364, 24.69], [9.466, 2.399, 20.723], [0.08, 0.614, 20.604], [5.383, 4.076, 20.536], [9.213, 7.588, 19.129], [8.466, 5.874, 24.703], [9.62, 0.62, 24.273], [5.627, 0.626, 22.69], [1.78, 2.366, 23.178], [9.278, 0.579, 18.995], [5.656, 9.367, 24.637], [8.541, 2.363, 17.108], [7.032, 5.868, 23.174], [2.713, 2.361, 19.348], [8.148, 4.119, 22.895], [3.884, 4.021, 15.892], [3.218, 5.869, 24.701], [5.408, 7.647, 20.511], [7.035, 9.37, 23.173], [1.483, 2.406, 21.053], [1.514, 0.612, 19.231], [8.088, 9.382, 19.222], [6.778, 2.421, 20.971], [4.365, 7.613, 24.264], [1.78, 5.863, 23.177], [8.469, 9.369, 24.701], [2.729, 5.891, 19.346], [0.407, 5.87, 24.649], [7.032, 2.37, 23.18], [4.023, 7.722, 18.818], [2.382, 9.545, 17.238], [6.772, 9.324, 20.98], [8.398, 9.075, 17.109], [6.782, 5.84, 20.943], [6.7, 7.63, 18.936], [9.478, 5.8, 20.817], [4.235, 9.358, 20.772], [8.468, 2.368, 24.708], [5.656, 5.867, 24.641], [0.408, 2.366, 24.652], [2.897, 4.115, 22.892], [9.079, 4.165, 14.601], [2.144, 4.715, 16.08], [6.642, 7.608, 15.828], [5.265, 9.666, 17.265], [4.234, 2.354, 20.763], [5.504, 2.087, 17.031], [4.054, 4.027, 18.851], [1.926, 5.761, 14.553], [0.069, 8.032, 16.012], [9.214, 4.162, 18.835], [5.074, 7.843, 16.95], [3.848, 7.958, 15.612], [1.533, 7.63, 19.223], [4.201, 0.836, 16.945], [5.202, 5.936, 17.377], [0.138, 9.285, 11.417], [1.645, 9.656, 14.528], [6.654, 4.05, 18.877], [3.472, 9.359, 14.0], [2.747, 1.987, 17.247], [8.991, 3.984, 16.52], [4.01, 0.602, 18.966], [5.442, 4.125, 17.112], [0.465, 3.91, 16.415], [8.517, 7.544, 16.072], [0.787, 9.74, 16.263], [6.974, 4.24, 16.154]]}, "structure_after_r2SCAN": {"cell_angstrom": [10.5, 10.5, 30.0], "elements": "Si Si O O O O O Si O O Si O O O Si O O O Si O O Si Si O O O O Si O O O O Si O Si O Si O Si O O O O O Si O Si Si Si O O Si Si O O O O O O Si O O O O O Si O Si Si O Si O O O O Hf O Hf Hf Hf O O O O O O Hf Hf Hf O O O Hf Hf Hf O O O O O Hf O O O O Hf Hf O O Hf O Hf O O O Hf Hf O O O Hf Hf O O Hf O Hf Hf O Hf O Hf O O O O O O O O O O O O O Nb O O O O O O O O Nb O O Nb O O O O Te O Nb O Nb O Nb Te O", "tags": "000111010100000011001001000110110001111011011111100000000101101100010110222122122112112112122112112122221111222212121212121111222122111111112222111111111111111111111111111", "positions_angstrom": [[7.484, 8.54, 6.256], [7.099, 0.85, 6.244], [1.597, 6.34, 5.913], [5.665, 0.682, 12.002], [8.92, 5.666, 16.987], [9.042, 6.596, 14.14], [4.735, 9.194, 8.922], [1.309, 8.093, 11.141], [6.748, 2.186, 5.378], [4.395, 0.001, 14.94], [2.865, 2.581, 6.381], [6.34, 3.605, 7.488], [8.898, 7.745, 6.302], [1.711, 3.65, 5.944], [1.023, 4.974, 6.555], [5.766, 0.5, 7.144], [5.619, 4.477, 12.137], [8.202, 4.837, 12.18], [5.43, 6.338, 6.019], [4.28, 2.982, 5.741], [7.262, 2.556, 11.089], [6.027, 9.98, 8.394], [9.657, 0.68, 8.074], [8.258, 0.086, 11.603], [5.428, 6.012, 7.634], [2.886, 7.628, 7.87], [1.308, 4.886, 8.157], [4.113, 4.049, 11.734], [2.959, 5.117, 12.083], [9.919, 5.189, 6.363], [6.657, 0.366, 9.591], [0.267, 5.235, 12.665], [6.574, 5.019, 8.271], [10.076, 2.051, 8.869], [5.82, 3.424, 5.947], [1.746, 2.873, 10.227], [6.969, 0.943, 11.074], [3.818, 2.605, 12.436], [1.751, 5.83, 12.898], [6.456, 7.503, 5.59], [3.776, 1.228, 10.218], [10.18, 4.38, 10.022], [7.07, 8.876, 7.804], [1.818, 7.456, 12.576], [7.001, 4.162, 11.326], [6.749, 4.818, 9.856], [9.282, 5.178, 13.37], [4.097, 1.112, 11.828], [9.747, 0.024, 10.931], [3.097, 2.569, 7.98], [2.08, 8.963, 5.784], [1.762, 10.338, 6.615], [2.645, 7.499, 6.266], [8.332, 1.097, 7.264], [2.472, 10.2, 8.058], [7.482, 9.965, 5.444], [10.321, 6.966, 8.314], [2.513, 8.717, 10.261], [4.007, 6.961, 5.576], [0.413, 5.692, 9.277], [3.174, 0.013, 12.529], [2.395, 1.121, 5.86], [9.552, 10.17, 9.334], [4.105, 3.819, 10.111], [0.201, 0.15, 6.944], [9.241, 6.435, 7.193], [7.943, 5.784, 7.884], [0.156, 2.778, 10.152], [3.154, 8.936, 8.792], [10.313, 1.557, 11.238], [3.18, 2.599, 9.565], [5.884, 4.93, 5.292], [5.851, 3.776, 22.54], [5.854, 7.277, 22.533], [8.379, 0.283, 22.734], [0.333, 7.289, 20.472], [8.376, 7.281, 22.731], [4.595, 0.276, 24.117], [5.657, 0.274, 20.431], [9.845, 3.779, 24.129], [3.125, 7.273, 22.724], [1.753, 5.5, 20.873], [4.508, 5.536, 20.512], [0.604, 0.289, 22.536], [1.801, 3.778, 18.973], [2.585, 5.64, 17.142], [4.596, 3.774, 24.122], [8.329, 1.924, 19.059], [2.947, 9.027, 19.266], [5.885, 2.028, 24.497], [0.95, 6.659, 10.443], [0.6, 3.777, 22.546], [9.845, 7.28, 24.118], [8.342, 5.581, 19.186], [0.368, 3.773, 20.407], [3.445, 2.022, 24.552], [1.721, 9.029, 20.917], [9.707, 9.05, 20.651], [0.636, 9.031, 24.48], [7.032, 0.291, 18.979], [2.013, 9.027, 23.013], [0.603, 7.275, 22.535], [3.129, 0.28, 22.726], [3.446, 9.024, 24.538], [9.7, 2.075, 20.56], [0.318, 0.288, 20.45], [5.622, 3.735, 20.39], [9.447, 7.267, 18.979], [8.695, 5.535, 24.55], [9.848, 0.28, 24.12], [5.856, 0.287, 22.538], [2.009, 2.027, 23.026], [9.52, 0.254, 18.835], [5.884, 9.028, 24.484], [8.785, 2.067, 16.949], [7.261, 5.529, 23.022], [2.951, 2.023, 19.197], [8.376, 3.78, 22.743], [4.123, 3.716, 15.729], [3.446, 5.529, 24.548], [5.65, 7.308, 20.356], [7.264, 9.031, 23.021], [1.714, 2.063, 20.89], [1.749, 0.27, 19.068], [8.325, 9.065, 19.085], [7.012, 2.095, 20.813], [4.594, 7.274, 24.112], [2.009, 5.524, 23.025], [8.698, 9.03, 24.549], [2.972, 5.56, 19.187], [0.635, 5.531, 24.496], [7.261, 2.03, 23.028], [4.266, 7.397, 18.686], [2.661, 9.204, 17.119], [7.008, 8.979, 20.818], [8.64, 8.833, 16.967], [7.022, 5.512, 20.794], [6.927, 7.28, 18.761], [9.72, 5.47, 20.667], [4.476, 9.026, 20.64], [8.697, 2.029, 24.556], [5.884, 5.528, 24.489], [0.637, 2.026, 24.499], [3.125, 3.776, 22.74], [9.29, 3.979, 14.464], [2.383, 4.4, 15.911], [6.926, 7.262, 15.761], [5.506, 9.326, 17.173], [4.461, 2.022, 20.629], [5.774, 1.777, 16.895], [4.309, 3.665, 18.699], [2.104, 5.532, 14.448], [0.35, 7.774, 15.955], [9.461, 3.843, 18.679], [5.337, 7.511, 16.807], [4.153, 7.692, 15.42], [1.778, 7.299, 19.075], [4.491, 0.508, 16.828], [5.338, 5.607, 17.249], [0.18, 9.252, 11.422], [1.895, 9.465, 14.507], [6.897, 3.742, 18.728], [3.672, 9.129, 13.886], [3.007, 1.62, 17.089], [9.251, 3.7, 16.387], [4.258, 0.279, 18.841], [5.677, 3.811, 16.971], [0.702, 3.581, 16.261], [8.806, 7.273, 15.997], [1.043, 9.479, 16.222], [7.213, 3.964, 16.032]]}, "run_times": ["melt and quench of 2 cells with the learned potential PET-MAD, 64 runs (171 atoms): 3,088 to 7,959 s each on 4 vCPUs (AMD EPYC, Intel Xeon).", "r²SCAN relaxation, 128 runs (171 atoms): 127 to 1,144 s each on 16 vCPUs (AMD EPYC, Intel Xeon).", "HSE06 single point, 4 runs (171 atoms): 452 to 833 s each on 16 vCPUs (AMD EPYC, Intel Xeon)."]}